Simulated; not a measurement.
{"formula": "Ti4AsSe5", "space_group": "C2/m", "property": "band gap", "method": {"name": "HSE06, without phonons or spin–orbit coupling", "program": "dft", "known_error": "In our tests HSE06 left no gap in two magnets that are measured to have one of about 1 eV or more."}, "notes": ["The calculation keeps the crystal's symmetry, so it could miss a gap that needs orbitals or charges to order, or atoms to pair."], "caution": "Some of these results are doubtful; see the notes after them.", "structure": {"cell": {"a": 15.751, "b": 3.606, "c": 7.351, "beta": 101.44}, "sites": [["Ti", "4i", 0.1668, 0, 0.0766], ["Ti", "4i", 0.4977, 0, 0.7568], ["As", "2a", 0, 0, 0], ["Se", "2c", 0, 0, 0.5], ["Se", "4i", 0.3314, 0, 0.1782], ["Se", "4i", 0.3353, 0, 0.6773]], "relaxed_in": "r²SCAN", "starting_structure": "a calculated one from the Alexandria database"}, "values": {"band_gap_eV": 0.0, "sizes_of_the_largest_moments_within_atomic_spheres_μB": {"Ti": 0.78}}, "ground_state": {"method": "r²SCAN", "program": "dft", "energy_above_hull_meV_per_atom": 72, "band_gap_eV": 0.0, "magnetic_order": "antiferromagnetic", "kind_of_order_is_decided_in_this_method": false}, "notes_on_the_results": {"notes": ["HSE06's state is the lower of two that were found with the d or f orbitals filled differently, by 2 meV per atom.", "HSE06's run for the gap ends with other moments than the ground state's: the net moment per formula unit goes from 0.00 to 0.97 μB and the moment on one Ti goes from 0.11 to 0.65 μB.", "The remaining notes are on the crystal's structure and ground state.", "The magnetic order is undecided, since the lowest states are too close to rank with confidence. Only some starts reach its moments, and DFT often gives such a metal moments that the real one lacks, so this one's may not be real."]}, "run_times": {"this_property": ["HSE06 single point with band energies, 2 runs (20 atoms, 36 k-points, bands at 16 k-points, spin-polarised): 3.0 to 6.7 min each on 32 vCPUs (AMD EPYC).", "PBEsol+U single point, 6 runs (20 atoms, 8 k-points, spin-polarised): 22 to 96 s each on 4 vCPUs (Intel Xeon), summing to 5.7 min.", "PBEsol+U search for the lowest filling of the orbitals (20 atoms, 8 k-points, spin-polarised, light settings): 7.9 min on 16 vCPUs (AMD EPYC).", "Together these used 7.7 vCPU-hours."]}}